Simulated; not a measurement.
{"compound": "Ba(C5Me5)2(C4H13N3)", "formula": "C24H43BaN3", "g_per_mol": 511.0, "ligands_with_charges_guessed_from_their_bond_lengths": {"C5Me5": "Cc1c(C)c(C)[c-](C)c1C, bound by 5 C", "C4H13N3": "NCCNCCN, bound by 3 N"}, "crystal": "The start is a measured structure (at 193 K, Hatanpää et al., 2004, doi:10.1039/b400235k; COD 7014037). Some of its sites were disordered, and only one of each was kept. As it's used here, it's in C2/c and is made of molecules, with 4 C24H43BaN3 in a primitive cell.", "method": "Plane-wave PAW DFT in VASP 6.6.1, at 520 eV, without spin–orbit coupling. rev-vdW-DF2 relaxed the crystal, with its cell and in its starting symmetry unless a mode at Γ proved clearly unstable, and the free molecule. r²SCAN-D4, r²SCAN+rVV10 and, in all but the dearest crystals, PBE0-D4 are single points on those structures. The compound is taken to stay this crystal and to evaporate whole: melting, other crystal forms, the loss of a ligand and decomposition weren't calculated, so a value doesn't show that it can be sublimed. Each molecule is in a cube that keeps it over 9 Å from its images, with a dipole correction. The crystal's k-mesh is 1×1×1 for its energies, in a primitive cell of 14.6×14.6×15.2 Å, and repeats over at least 10.5 Å for its relaxation. PBE0's exact exchange is cut off at 7 Å in both phases. No larger or smaller molecule was tried in the vapour. Every method shares rev-vdW-DF2's harmonic vibrations. The crystal has no thermal expansion or disorder, which overstates the entropy of sublimation and the pressure. The gas is ideal, with one conformer and any mirror image. Above its melting point the real pressure is the liquid's, which is lower. The vibrations come from finite differences, of 0.007 Å in the gas and 0.007 Å in the crystal, in a cell of 284 atoms at one k-point, with Phonopy and no dipole–dipole correction. Imaginary modes count as real, and none as under 8 cm⁻¹. By our own approximation, each group that can turn has a weak further spring, so that its entropy tends to a free rotor's and doesn't grow without limit.", "known_errors": ["In a check against measurements, rev-vdW-DF2 met our marks for enthalpies and temperatures, but missed our mark for changes between like compounds. They're mostly halides, carbonyls, cyclopentadienyls and β-diketonates, with no amide or alkoxide. Some vibrations, single points and gases' shapes were redone after its first scores.", "On 69 measured crystals the enthalpy's mean error was 13% in rev-vdW-DF2, 13% in r²SCAN-D4, 19% in r²SCAN+rVV10 and 11% in PBE0-D4, with biases of +8%, +3%, +17% and +3%. Part of that is the measurements', as two of one compound differ by 13% on average, in the 39 that have several. In rev-vdW-DF2 the change between 92 like pairs was off by 14 kJ/mol (81% of its mean size), with the right sign in 40 of the 53 changes of 10 kJ/mol or more.", "On 29, the kelvins at which a measured pressure is reached were off by 8%, 12%, 8% and 12%, in that order of methods, and the pressures by a mean 1.0, 1.6, 1.0 and 1.7 powers of ten. For the 16 metal-organics, hypothetical packings included, log10 of the calculated pressure over the measured one averaged +1.2, +1.9, +0.1 and +2.4, and 9 M(acac)3's entropies of sublimation were 12 to 20% too high, which r²SCAN+rVV10's high enthalpies offset.", "Hypothetical packings were off by 24% in 25 enthalpies and 15% in 6 temperatures, in rev-vdW-DF2. The worst temperature, ZrBr4's, was off by -44%.", "A second DFT program, our DFT code, repeated 44 early crystals' static energies on the same structures. It differed by a mean 1.5% in r²SCAN+rVV10, but was always lower in rev-vdW-DF2: by 4 to 7% for compounds with carbon, and by up to 18% for halides.", "In small crystals, 680 eV (six tested) or finer grids (five) moved the static energies by 0.6% at most. Another 3 Å on the least vacuum and the mesh's least repeat (eleven) moved them by up to 0.3%, or 2% in SbI3. A larger cell for the vibrations moved six crystals' entropies by up to 1.6%, and their lowest optical modes by up to 7%, but in 39 whose first cell had forces of over 0.04 eV/Å it moved the entropy by up to 6%, and in 17 of those a low mode by 10 to 58%. ", "For a random 30 early molecules of over 35 atoms, a longer search of the gas's shapes, from another seed, gained at most 0.6 kJ/mol (0.3% of the static energy). "], "spin": {"net_unpaired_electrons": "0", "about": "No other spin of the crystal's own molecule was calculated."}, "sublimation": [{"change": "Ba(C5Me5)2(C4H13N3), crystal → Ba(C5Me5)2(C4H13N3), gas", "static_energy_kJ_per_mol": {"rev-vdW-DF2": 174.1, "r²SCAN-D4": 161.2, "r²SCAN+rVV10": 185.8, "PBE0-D4": 147.9, "range": "37.9 kJ/mol, 23% of their mean size"}, "enthalpy_at_298_K_kJ_per_mol": {"rev-vdW-DF2": 169.3, "r²SCAN-D4": 156.5, "r²SCAN+rVV10": 181.1, "PBE0-D4": 143.1, "range": "38.0 kJ/mol, 23% of their mean size"}, "entropy_at_298_K_and_1_bar_J_per_mol_K": 252, "zero_point_change_kJ_per_mol": -3.9}], "vapour_pressure_over_the_crystal": {"°C": [25, 225, 275, 325], "log10_Pa": {"r²SCAN-D4": [-9.2, 1.7, 3.1, 4.4], "r²SCAN+rVV10": [-13.5, -0.9, 0.8, 2.2], "PBE0-D4": [-6.9, 3.1, 4.4, 5.5]}, "K_at_which_it_is_133_Pa_(1_Torr)": {"rev-vdW-DF2": 556, "r²SCAN-D4": 512, "r²SCAN+rVV10": 595, "PBE0-D4": 468, "range": "127 K, 24% of their mean size"}}, "parts_of_the_first_static_energy_kJ_per_mol": {"parting_the_rigid_molecules_in_rev-vdW-DF2": 195.6, "their_relaxing_in_the_gas_in_rev-vdW-DF2": -21.5, "the_D4_term_of_r²SCAN-D4": 89.5, "the_D4_term_of_PBE0-D4": 143.2}, "in_rev-vdW-DF2": {"mean_bonds_Å": {"measured": {"Ba–C": 3.06, "Ba–N": 2.902}, "relaxed_crystal": {"Ba–C": 3.05, "Ba–N": 2.937}, "gas": {"Ba–C": 3.017, "Ba–N": 2.932}}, "crystal": {"density_g_per_cm3": 1.373, "short_contacts_between_molecules_Å": {"C···H": 2.39, "H···H": 2.09, "C···C": 3.39}, "lowest_optical_modes_at_Γ_cm-1": "12 17 19 20 22 25 28 28 30 33 35 35", "space_group": "C2/c", "hall_symbol": "-C 2yc", "cell_Å_and_degrees": [21.369, 19.99, 15.195, 90.0, 130.366, 90.0], "fractional_sites": "Ba 0.7270 0.6434 0.2437; N 0.8438 0.7553 0.3596; N 0.7473 0.5340 0.1317; N 0.8517 0.6535 0.2218; C 0.7169 0.6553 0.4961; C 0.8982 0.6353 0.5821; C 0.6033 0.5394 0.3126; C 0.8968 0.5066 0.4612; C 0.7101 0.4502 0.2860; C 0.0181 0.0848 0.9980; C 0.0200 0.1932 0.1554; C 0.1051 0.1513 0.9095; C 0.1133 0.3230 0.1690; C 0.1619 0.2967 0.0144; C 0.8816 0.7659 0.3063; C 0.8102 0.5457 0.1201; C 0.9175 0.7008 0.3043; C 0.8810 0.5878 0.2191; C 0.7426 0.6043 0.4521; C 0.8232 0.5953 0.4910; C 0.6916 0.5529 0.3706; C 0.8221 0.5381 0.4339; C 0.7406 0.5122 0.3592; C 0.0553 0.1534 0.0278; C 0.0573 0.2013 0.0994; C 0.0966 0.1817 0.9916; C 0.1006 0.2587 0.1082; C 0.1245 0.2465 0.0413; H 0.1629 0.1852 0.4268; H 0.6999 0.6312 0.5439; H 0.7669 0.6908 0.5563; H 0.9352 0.6118 0.6687; H 0.8825 0.6861 0.5909; H 0.9401 0.6410 0.5635; H 0.5931 0.4860 0.3189; H 0.5598 0.5513 0.2193; H 0.5833 0.5687 0.3520; H 0.9434 0.5441 0.4849; H 0.8825 0.4772 0.3886; H 0.9280 0.4715 0.5355; H 0.6848 0.4134 0.3103; H 0.7597 0.4246 0.2950; H 0.6598 0.4601 0.1929; H 0.9926 0.0691 0.9107; H 0.9673 0.0825 0.0000; H 0.5619 0.5450 0.0578; H 0.0628 0.1733 0.2445; H 0.9674 0.1585 0.1063; H 0.9974 0.2413 0.1610; H 0.6695 0.6496 0.9447; H 0.0702 0.1792 0.8270; H 0.0820 0.0995 0.8872; H 0.0749 0.3643 0.1079; H 0.1775 0.3410 0.2239; H 0.0981 0.3179 0.2255; H 0.1145 0.3263 0.9359; H 0.2004 0.2724 0.9985; H 0.2010 0.3333 0.0846; H 0.9307 0.8040 0.3526; H 0.8331 0.7835 0.2169; H 0.7801 0.5723 0.0378; H 0.8339 0.4986 0.1132; H 0.9581 0.7116 0.2840; H 0.9572 0.6780 0.3913; H 0.9281 0.5921 0.2090; H 0.9113 0.5629 0.3029; H 0.8151 0.7984 0.3534; H 0.8903 0.7479 0.4467; H 0.7675 0.4972 0.1918; H 0.6957 0.5149 0.0551; H 0.8181 0.6741 0.1407"}, "gas": {"Ba(C5Me5)2(C4H13N3)": {"search": "The learned potential OrbMol-v2 relaxed 32 shaken starts, with any groups turned, and no other isomer tried. DFT relaxed the shape that it has in the crystal's start, and the potential's lowest. They ended within 0.3 kJ/mol. One ring was then turned halfway to its next atom and it was relaxed again, which gained under 0.3 kJ/mol, if anything.", "ligand_atoms_at_bonding_distance": "Ba has 10 C and 3 N", "dipole_D": 7.06, "symmetry_within_0.3_Å": {"symmetry_number": 1, "is_chiral": true}, "lowest_modes_cm-1": "7 25 43 44 51 52 63 71 76 80 85 88", "structure_Å": "Ba 0.029 -0.022 -0.037; N 1.602 1.002 2.212; N -2.525 1.219 -0.755; N -1.222 1.859 1.840; C -0.440 0.551 -3.859; C 1.969 -1.367 -3.117; C -0.015 3.317 -2.248; C 3.804 0.103 -0.976; C 2.574 3.040 -0.500; C -2.217 -1.363 3.029; C -3.362 -2.072 0.126; C 0.844 -2.286 3.112; C -1.053 -3.398 -1.554; C 1.583 -3.529 0.313; C 0.804 1.685 3.245; C -3.209 1.882 0.370; C -0.236 2.610 2.621; C -2.233 2.707 1.202; C 0.633 0.853 -2.852; C 1.706 -0.020 -2.509; C 0.801 2.064 -2.122; C 2.534 0.649 -1.562; C 1.975 1.938 -1.325; C -1.428 -1.911 1.876; C -1.943 -2.233 0.588; C -0.066 -2.328 1.920; C -0.903 -2.852 -0.163; C 0.259 -2.911 0.660; H -1.312 1.218 -3.751; H -0.088 0.668 -4.901; H -0.813 -0.487 -3.776; H 2.589 -1.295 -4.031; H 1.038 -1.879 -3.411; H 2.508 -2.037 -2.426; H 0.498 4.092 -2.849; H -0.232 3.788 -1.271; H -0.981 3.137 -2.751; H 4.052 0.571 -0.007; H 4.679 0.267 -1.633; H 3.747 -0.986 -0.803; H 3.062 3.813 -1.125; H 3.357 2.668 0.183; H 1.823 3.577 0.111; H -2.687 -2.158 3.638; H -3.045 -0.709 2.698; H -1.590 -0.779 3.728; H -3.425 -1.842 -0.954; H -3.891 -1.270 0.669; H -3.960 -2.991 0.273; H 0.830 -3.232 3.688; H 0.565 -1.490 3.824; H 1.899 -2.124 2.825; H -1.650 -4.330 -1.573; H -0.080 -3.634 -2.010; H -1.566 -2.693 -2.235; H 1.686 -3.697 -0.770; H 1.727 -4.510 0.804; H 2.439 -2.902 0.625; H 1.419 2.274 3.952; H 0.291 0.910 3.839; H -3.653 1.095 1.003; H -4.039 2.540 0.049; H -0.706 3.216 3.426; H 0.264 3.324 1.941; H -2.808 3.308 1.940; H -1.708 3.428 0.549; H 2.163 0.255 2.631; H 2.255 1.660 1.773; H -2.263 1.906 -1.469; H -3.149 0.542 -1.203; H -1.689 1.179 2.452"}}}, "doubts": ["Some of these results are doubtful; see the notes after them."], "notes_on_the_results": {"doubts": ["Free Ba(C5Me5)2(C4H13N3) has 1 mode under 15 cm⁻¹ in size. Unless it's only a group's turning, such a mode swings too far in the harmonic model, and each may overstate the pressure two to four times."]}, "run_times": ["r²SCAN single point on a molecule, to choose its spin, in VASP (71 atoms): 58 s on 32 vCPUs (AMD EPYC).", "rev-vdW-DF2 relaxation of a crystal and its cell in VASP (284 atoms): 3,143 s on 32 vCPUs (AMD EPYC).", "rev-vdW-DF2 force constants of a crystal by finite differences in VASP, 17 runs (284 atoms): 2,186 to 4,933 s each on 32 vCPUs (AMD EPYC, Intel Xeon).", "phonons and free energies from the force constants, in Phonopy (284 atoms): 20 s on 4 vCPUs (AMD EPYC).", "single points on a crystal, up to r²SCAN+rVV10, in VASP (284 atoms): 889 s on 32 vCPUs (AMD EPYC).", "single points on a crystal, up to PBE0, in VASP (284 atoms): 1,790 s on 32 vCPUs (AMD EPYC).", "rev-vdW-DF2 single point on a molecule in its crystal's shape, in VASP (71 atoms): 116 s on 32 vCPUs (AMD EPYC).", "a search of a molecule's shapes, with the learned potential OrbMol-v2 (71 atoms): 495 s on 8 vCPUs (AMD EPYC).", "rev-vdW-DF2 relaxation of a molecule in VASP, 3 runs (71 atoms): 1,743 to 1,882 s each on 32 vCPUs (AMD EPYC).", "rev-vdW-DF2 force constants of a molecule by finite differences in VASP, 16 runs (71 atoms): 942 to 3,289 s each on 32 vCPUs (AMD EPYC, Intel Xeon).", "single points on a molecule, up to r²SCAN+rVV10, in VASP (71 atoms): 353 s on 32 vCPUs (AMD EPYC).", "single points on a molecule, up to PBE0, in VASP (71 atoms): 538 s on 32 vCPUs (AMD EPYC)."]}